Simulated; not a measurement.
{"formula": "CdZnSn2As4", "space_group": "I-4", "property": "surface energy and band edges", "of": {"face": "(1 0 1)", "terminations": ["half a plane of As, with Zn at 0.63 Å, As at 1.27 Å and Sn at 1.96 Å beneath it as cut", "half a plane of As, with Cd at 0.70 Å beneath it as cut"]}, "method": {"name": "r²SCAN+rVV10 on a slab, with HSE06 for the band edges that are marked so", "program": "dft", "known_error": "In our tests on ten faces, ionisation energies were on average 0.4 eV off in HSE06 and 0.8 in r²SCAN, and up to 1.1 and 1.7 too low (MgO), and seven faces' affinities 0.3 and 0.4 eV off on average, and up to 0.9 and 1.2; the surface energy is untested."}, "notes": ["The cut leaves half of one plane on each side, and a face that ends in a whole plane can have very different values.", "The slab's two sides differ, so its energy and stress are their means, and any pair of numbers is in the order of the terminations.", "The slab is bare and stoichiometric. A learned potential (PET-OMat) chose its cut and starting positions, from which r²SCAN+rVV10 relaxed it, with its middle held. A reconstruction may have been missed.", "The remaining notes are on the crystal's structure and ground state.", "The ground state's two gaps alone don't show whether spin–orbit coupling has inverted the bands."], "caution": "Some of these results are doubtful; see the notes after them.", "structure": {"cell": {"a": 5.968, "c": 11.874}, "sites": [["Cd", "2a", 0, 0, 0], ["Zn", "2c", 0, 0.5, 0.25], ["Sn", "2b", 0, 0, 0.5], ["Sn", "2d", 0, 0.5, 0.75], ["As", "8g", 0.2376, 0.26, 0.3698]], "relaxed_in": "r²SCAN+rVV10", "starting_structure": "a calculated one from the Open Quantum Materials Database", "slab": {"atoms": 64, "thickness_A": 21.3, "surface_cell": {"a": 7.28, "b": 11.15, "gamma": 102.4}}}, "values": {"mean_surface_energy_J_per_m2": 0.77, "ionisation_energy_eV": [4.77, 4.67], "electron_affinity_eV": [4.61, 4.51], "ionisation_energy_hse06_eV": [4.89, 4.79], "electron_affinity_hse06_eV": [4.38, 4.28], "mean_tensile_surface_stress_averaged_over_directions_N_per_m": 0.9, "outer_atoms_move_out_from_slab_middle_A": [{"As": -0.07}, {"As": -0.28}]}, "ground_state": {"method": "r²SCAN+rVV10", "program": "dft", "energy_above_hull_meV_per_atom": 6, "magnetic_order": "none"}, "notes_on_the_results": {"notes": ["Relaxing forms new As–As bonds of 2.48 Å.", "It moves Cd atoms by up to 2.3 Å, so the values are of a face that has rearranged, and may no longer end as it was cut.", "The cut breaks 3.8 Cd–As (2.63 Å), 3.8 Zn–As (2.47 Å) and 2.5 Sn–As (2.61 to 2.62 Å) bonds per nm², for the two new faces together.", "The values leave out spin–orbit coupling, which takes the crystal's gap from 0.15 to 0.06 eV, and can move both band edges. If it inverts the bands, the real face may have states that cross the gap.", "Another cut of this face gives 0.88 J/m², as the mean of its two sides.", "The remaining notes are on the crystal's structure and ground state.", "In r²SCAN+rVV10, a gap as narrow as this crystal's is often half the real one, or less."]}, "run_times": {"this_property": ["The learned potential PET-OMat, first guess at the structure, which DFT may not use (8 atoms): 11 s on 4 vCPUs (Intel Xeon).", "The learned potential PET-OMat, screening and relaxations of candidate slabs, 4 runs (at most 128 atoms): from 51 s (1 face) to 3.9 min (14 faces) on 16 vCPUs (Intel Xeon), summing to 7.0 min.", "r²SCAN+rVV10 single point, 30 runs: from 18 s (24 atoms, 9 k-points, cell with vacuum) to 5.1 min (64 atoms, 40 k-points, cell with vacuum) on 16 vCPUs (AMD EPYC), summing to 45 min.", "r²SCAN+rVV10 single point, 2 runs (8 atoms): 15 s (128 k-points) and 22 s (140 k-points) on 4 vCPUs (AMD EPYC).", "r²SCAN+rVV10 relaxation in a fixed cell, 9 runs (cell with vacuum): from 45 s (24 atoms, 16 k-points, 4 steps) to 4.6 min (48 atoms, 8 k-points, 17 steps) on 16 vCPUs (AMD EPYC), summing to 19 min.", "r²SCAN+rVV10 single point with band energies, 3 runs (cell with vacuum): from 96 s (40 atoms, 16 k-points, bands at 20 k-points) to 4.7 min (64 atoms, 15 k-points, bands at 22 k-points) on 16 vCPUs (AMD EPYC), summing to 10 min.", "r²SCAN+rVV10 single point with band energies, 2 runs (8 atoms, bands at 1 k-point): 8 s (75 k-points) and 11 s (5×5×5 k-mesh) on 4 vCPUs (AMD EPYC).", "HSE06 single point (8 atoms, 75 k-points): 16 s on 16 vCPUs (AMD EPYC).", "HSE06 single point with band energies (8 atoms, 75 k-points, bands at 3 k-points): 57 s on 16 vCPUs (AMD EPYC).", "HSE06 single point, 2 runs (24 atoms, cell with vacuum): 9.9 min (9 k-points) and 20 min (12 k-points) on 16 vCPUs (AMD EPYC).", "HSE06 single point, 2 runs (48 atoms, 6 k-points, cell with vacuum): 34 min each on 32 vCPUs (AMD EPYC).", "Together these used 66 vCPU-hours.", "These runs were for 5 cuts of its faces together."]}}